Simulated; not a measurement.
{"formula": "(NH4)2NaVF6", "space_group": "C2/m", "property": "magnetic ordering temperature, exchange couplings and magnons", "method": {"name": "r²SCAN+U (U = 1 eV on V) fit to collinear orders' energies, with a classical Monte Carlo", "program": "The DFT code and UppASD 6.0.2", "known_error": "On oxides and fluorides with a U it was mostly too low, and came within a quarter of the measured ordering temperature for 7 of 9 in our first test but only 1 of 11 in a second, where it gave 0.1 to 2 times the measured one, and it was far too high for a ferromagnetic iodide."}, "notes": ["These values belong to the calculated collinear order, which may well not be the real one, and another order would have others.", "The couplings are from the energies of collinear orders, with the relaxed crystal held. 10 runs were made, in cells of up to 36 atoms. The k-meshes have 32 to 36 points.", "The model leaves out anisotropy, which can hold a collinear order against a small gain.", "The Curie–Weiss temperature is much rougher than an ordering temperature, and can have the wrong sign where couplings compete.", "A coupling's neighbours are the number of such pairs that an atom of its first site has, on average.", "With the same couplings, quantum spins S would have mean-field and Curie–Weiss temperatures (S + 1)/S times as large as these classical ones.", "With a U the couplings and magnons may still be too strong. Classical spins order too low, which can hide that in the temperature.", "The remaining notes are on the crystal's structure and ground state.", "In our tests on five chlorides and bromides, the gap in r²SCAN with a U was up to 1.5 eV too narrow. We have tested no fluoride, whose gap may be several eV too narrow.", "r²SCAN+U can choose the wrong magnetic order, or give one to a crystal that really has none.", "With a U, an order of the d orbitals can distort a crystal far more than it really does."], "caution": "Some of these results are doubtful; see the notes after them.", "structure": {"cell": {"a": 10.237, "b": 5.921, "c": 5.857, "beta": 123.2}, "sites": [["Na", "2a", 0, 0, 0], ["V", "2d", 0, 0.5, 0.5], ["N", "4i", 0.2529, 0, 0.7578], ["H", "4i", 0.1414, 0, 0.5912], ["H", "4i", 0.2541, 0, 0.9358], ["H", "8j", 0.191, 0.3604, 0.2495], ["F", "4i", 0.2665, 0, 0.2396], ["F", "8j", 0.0162, 0.268, 0.2862]], "relaxed_in": "r²SCAN+U (U = 1 eV on V)", "starting_structure": "a calculated one from the Materials Project"}, "values": {"curie_temperature_K": null, "mean_field_temperature_K": null, "curie_weiss_temperature_K": -0.48, "model_keeps_the_order": false, "magnon_bandwidth_meV": null, "mean_spins_with_what_they_induce_μB": {"V": 2.0}, "chief_couplings": [{"pair": "V–V", "distance_Å": 5.86, "neighbours": 2, "J_meV": 0.0}, {"pair": "V–V", "distance_Å": 5.92, "neighbours": 4, "J_meV": -0.02}, {"pair": "V–V", "distance_Å": 5.92, "neighbours": 2, "J_meV": 0.0}, {"pair": "V–V", "distance_Å": 6.04, "neighbours": 4, "J_meV": -0.01}, {"pair": "V–V", "distance_Å": 8.33, "neighbours": 4, "J_meV": 0.0}]}, "ground_state": {"method": "r²SCAN+U", "program": "dft", "energy_above_hull_meV_per_atom": 0, "magnetic_order": "ferromagnetic", "kind_of_order_is_decided_in_this_method": false}, "notes_on_the_results": {"notes": ["They are fitted to E = −Σ J e·e over pairs of unit vectors, so a positive J favours parallel spins. There are 5 couplings, out to 8.3 Å, which take in those of longer bonds. They have as many terms as there are energies, so nothing tests the fit. One of the orders lies 0.12 meV per spin below the calculated order.", "All of one atom's couplings add up to: V −0.13 meV.", "Cooled in UppASD, the model ends in another collinear order, 0.12 meV per spin below this order. In that state the V–V pairs at 5.92 Å that are parallel in this order have a mean cosine of −0.33, and the V–V pairs at 6.04 Å that are parallel in this order have a mean cosine of −1.00.", "In a classical Monte Carlo (UppASD) the cooled state orders at 0.34 K, against 0.44 K in mean field. Since that state isn't the collinear order that was calculated, neither of its temperatures is given as a value.", "The remaining notes are on the crystal's structure and ground state.", "The crystal's relaxation moved far from the starting structure.", "The crystal's relaxation began in space group Fm-3m with 18 atoms in the primitive cell, and didn't keep that symmetry.", "The magnetic order is undecided, since the lowest states are too close to rank with confidence.", "The gap depends on the order: in r²SCAN+U and on the same k-points, another state, with opposed spins and no net moment, has a gap that is 0.06 eV wider."]}, "run_times": {"this_property": ["r²SCAN+U single point, 10 runs (36 atoms, spin-polarised): from 5 s (32 k-points) to 15 s (36 k-points) on 16 vCPUs, summing to 1.8 min.", "UppASD, classical Heisenberg Monte Carlo temperature scan with the model's ground state (1 spin and 8 couplings per cell, supercells of some thousands of spins): 22 s on 16 vCPUs (AMD EPYC).", "Together these used 35 vCPU-minutes."]}}